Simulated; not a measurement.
{"formula": "Ni4Pt4Cu5", "space_group": "I4/m", "property": "electric field gradients and quadrupole couplings", "method": {"name": "r²SCAN", "program": "our DFT code", "known_error": "These runs use our DFT code's usual PAW data, as the ground state did."}, "notes": ["The gradients are for atoms at rest. Vzz is the tensor's principal value of largest size. A coupling is the size of eQVzz/h, for the isotope's tabulated quadrupole moment Q (Stone, IAEA, INDC(NDS)-0833, 2021). A site's number counts its element's sites in the structure's order.", "Spin–orbit coupling is left out, which can move the gradients at and beside Pt. In our tests it moved some heavy elements' by next to nothing, and Bi's in Bi₂Se₃ by over half.", "At Ni, Cu1 and Cu2, a coarser mesh of k-points may change the gradient by up to a quarter, or by 0.04 × 10²¹ V/m² where it is small.", "We haven't compared a gradient at Pt with measurement, so the known error doesn't cover it.", "The gradients are those of the magnetic state, whose order, uneven filling of the orbitals or slight distortion can give a site a gradient or an asymmetry that the structure's symmetry forbids. Where it makes a site's atoms differ, the largest is given. An NQR line leaves out the hyperfine field of that order, which would split it.", "The remaining notes are on the crystal's structure and ground state.", "r²SCAN can give a metal moments that are too large, or that the real one lacks, and can choose the wrong order."], "values": {"sites": {"Ni": {"Vzz_1e21_V_per_m2": -2.94, "asymmetry": 0.07, "isotope": "61Ni", "quadrupole_coupling_size_MHz": 11.5, "highest_NQR_line_MHz": 5.76}, "Pt": {"Vzz_1e21_V_per_m2": 6.29, "asymmetry": 0.35, "Vzz_axis": "at right angles to c"}, "Cu1": {"Vzz_1e21_V_per_m2": 2.49, "asymmetry": 0.0, "isotope": "63Cu", "quadrupole_coupling_size_MHz": 13.2, "highest_NQR_line_MHz": 6.62}, "Cu2": {"Vzz_1e21_V_per_m2": 1.47, "asymmetry": 0.14, "isotope": "63Cu", "quadrupole_coupling_size_MHz": 7.83, "highest_NQR_line_MHz": 3.93}}}, "structure": {"cell": {"a": 9.343, "c": 3.725}, "sites": [["Ni", "8h", 0.0764, 0.3933, 0], ["Pt", "8h", 0.146, 0.7668, 0], ["Cu", "2a", 0, 0, 0], ["Cu", "8h", 0.3092, 0.5406, 0]], "relaxed_in": "r²SCAN", "starting_structure": "a calculated one from the Alexandria database"}, "ground_state": {"method": "r²SCAN", "program": "our DFT code", "energy_above_hull_meV_per_atom": 42, "magnetic_order": "ferromagnetic"}, "notes_on_the_results": {"notes": ["By Löwdin's projections in our DFT code, Pt's d orbitals hold 9.16 electrons, and dxy + dx²−y² − (dxz + dyz)/2 − dz² is +0.01, with z along the axis of Vzz. These counts move charge from anions to cations, so they compare only between sites with like neighbours, and to about 0.03 electron. A positive imbalance makes Vzz more positive, but uneven p orbitals, which aren't counted, often outweigh it.", "The gradient at Pt is what is left of large parts that cancel.", "The gradient at Ni is less sure than the known error says. In our repeats of gradients over 0.3 × 10²¹ V/m² that passed our other checks, our DFT code's and VASP's sizes differed by over a quarter at 17 of 48 sites of Ni, against 4% of the sites of most other elements."]}, "run_times": {"this_property": ["Our DFT code, r²SCAN single point with electric field gradients (13 atoms, 1,296 k-points, spin-polarised): 84 s on 16 vCPUs (Intel Xeon).", "Our DFT code, r²SCAN single point with electric field gradients on a coarser k-mesh as a check (13 atoms, 648 k-points, spin-polarised): 52 s on 16 vCPUs (Intel Xeon).", "Our DFT code, r²SCAN single point (13 atoms, 648 k-points, spin-polarised): 59 s on 16 vCPUs (AMD EPYC).", "Together these used 52 vCPU-minutes."]}}